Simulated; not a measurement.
{"formula": "AgTaS3", "space_group": "Cmcm", "property": "band gap", "method": {"name": "HSE06, without phonons or spin–orbit coupling, but for the values that name the coupling", "program": "dft", "known_error": "In our tests on nine compounds of Cu with an early transition metal, HSE06 was usually too wide, by 0.3 eV on average, and in two such oxides of Ag it was within 0.25."}, "notes": ["The change that spin–orbit coupling makes to the gap is from HSE06 made self-consistent with it.", "Coordinates of k are in the reciprocal axes of the conventional cell.", "The remaining notes are on the crystal's structure and ground state.", "A real form can lie above another if it is made at high pressure or temperature. DFT can also misrank two forms, as r²SCAN puts rutile above anatase, and hcp Co above bcc.", "r²SCAN puts Cu's and Ag's filled d levels too high, so such a compound's gap is typically 0.6 to 1.1 eV too narrow, and can close."], "caution": "The crystal's structure or ground state is in some doubt; see the notes after the results.", "structure": {"cell": {"a": 3.387, "b": 14.137, "c": 7.781}, "sites": [["Ag", "4a", 0, 0, 0], ["Ta", "4c", 0, 0.2627, 0.25], ["S", "4c", 0, 0.8962, 0.25], ["S", "8f", 0, 0.3266, 0.5707]], "relaxed_in": "r²SCAN", "starting_structure": "a calculated one from the Materials Project"}, "values": {"band_gap_eV": 0.39, "gap_type": "indirect", "valence_top_at": "zone-boundary point k = (0, 1, 0)", "conduction_bottom_at": "Γ", "least_direct_gap_eV": 0.81, "least_direct_gap_at": "zone-boundary point k = (0, 1, 0)", "band_gap_with_spin_orbit_eV": 0.41, "least_direct_gap_with_spin_orbit_eV": 0.82}, "ground_state": {"method": "r²SCAN", "program": "dft", "energy_above_hull_meV_per_atom": 11, "band_gap_eV": 0.0, "band_gap_with_spin_orbit_eV": 0.0, "magnetic_order": "none"}, "notes_on_the_results": {"notes": ["The remaining notes are on the crystal's structure and ground state.", "The crystal's relaxation began in space group Cmc2_1 with 10 atoms in the primitive cell, and ended within 0.03 Å of the higher symmetry of space group Cmcm.", "The crystal lies 11 meV per atom above another structure of this formula, one from our own calculations in space group P-1."]}, "run_times": {"this_property": ["HSE06 single point with band energies, 4 runs (10 atoms): from 22 s (81 k-points, bands at 2 k-points) to 39 s (81 k-points, bands at 9 k-points) on 16 vCPUs (AMD EPYC), summing to 2.1 min.", "HSE06 single point, 2 runs (10 atoms): 26 s (81 k-points) and 46 s (80 k-points) on 16 vCPUs (AMD EPYC).", "HSE06+SOC single point with band energies, 2 runs (10 atoms, 81 k-points): 2.8 min (bands at 1 k-point) and 3.9 min (bands at 9 k-points) on 16 vCPUs (AMD EPYC).", "Together these used 2.7 vCPU-hours."]}}